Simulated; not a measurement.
{"formula": "RbLiZn2O3", "space_group": "P4_2/mnm", "property": "Seebeck coefficient against doping and temperature", "of": {"carriers": "electrons"}, "method": {"name": "Boltzmann equation at a constant relaxation time, on r²SCAN's bands with spin–orbit coupling", "program": "The DFT code and BoltzTraP2 26.3.1", "known_error": "In our only tests with gaps over 1 eV in r²SCAN, on three oxides and TiCoSb, whose gaps reach 2.2 eV, it fell short of all 14 measured coefficients, typically by a third. Our checks add no k-points between the lines that a note describes, so a value can occasionally be off by several times what they show, above all where many bands cross near an edge, as in a supercell."}, "notes": ["Each mass is that of one parabolic band with as many electrons and the same conductivity or Seebeck coefficient.", "The values without an axis are for grains of all orientations side by side.", "While one sign of carrier conducts, the coefficient depends on how the relaxation time changes with energy, and not on its length. The second set of values has scattering in proportion to the density of states, which in doped crystals missed measurements by more, nearly always falling short, and sometimes had the wrong sign.", "The highest power factor is sought among the dopings of 10¹⁷ to 10²¹ per cm³ that give the coefficient the carriers' own sign, and leave the Fermi level within 0.5 eV of the gap.", "Doping only moves the Fermi level in the static crystal's bands, which is crude at 10²¹ per cm³. Phonon drag and polarons are left out, and whether the crystal can be so doped or so heated isn't calculated.", "The remaining notes are on the crystal's structure and ground state.", "The gap in r²SCAN is typically 20 to 30% too narrow, by our tests."], "caution": "Some of these results are doubtful; see the notes after them.", "values": {"net_doping_per_cm3": [1e+18, 1e+19, 1e+20, 1e+21], "seebeck_coefficient_microvolt_per_K": {"300 K": [-355, -170, -49, null], "600 K": [-446, -252, -93, null], "900 K": [-500, -305, -131, null]}, "seebeck_coefficient_with_scattering_by_density_of_states_microvolt_per_K": {"300 K": [-309, -130, -27, null], "600 K": [-396, -205, -57, null], "900 K": [-447, -253, -86, null]}, "seebeck_coefficient_by_axis_microvolt_per_K": {"a": {"300 K": [-355, -170, -48, null], "600 K": [-445, -252, -93, null], "900 K": [-499, -304, -130, null]}, "c": {"300 K": [-355, -170, -49, null], "600 K": [-447, -253, -95, null], "900 K": [-502, -306, -133, null]}}, "conductivity_over_relaxation_time_1e18_per_ohm_m_s": {"300 K": [0.081, 0.79, 7.2, null], "600 K": [0.077, 0.76, 7.1, null], "900 K": [0.074, 0.73, 6.8, null]}, "conductivity_over_relaxation_time_by_axis_1e18_per_ohm_m_s": {"a": {"300 K": [0.08, 0.79, 7.1, null], "600 K": [0.076, 0.75, 6.9, null], "900 K": [0.073, 0.72, 6.7, null]}, "c": {"300 K": [0.082, 0.81, 7.5, null], "600 K": [0.079, 0.78, 7.3, null], "900 K": [0.076, 0.75, 7.1, null]}}, "fermi_level_above_the_conduction_band_bottom_eV": {"300 K": [-0.04, 0.03, 0.21, null], "600 K": [-0.14, -0.01, 0.2, null], "900 K": [-0.26, -0.07, 0.18, null]}, "conductivity_mass_in_electron_masses": {"300 K": [0.35, 0.35, 0.39, null], "600 K": [0.37, 0.37, 0.4, null], "900 K": [0.38, 0.39, 0.41, null]}, "seebeck_mass_in_electron_masses": {"300 K": [0.34, 0.34, 0.35, null], "600 K": [0.35, 0.35, 0.36, null], "900 K": [0.35, 0.35, 0.36, null]}, "highest_power_factor_over_relaxation_time_1e10_W_per_m_K2_s": {"300 K": 2.4, "600 K": 6.6, "900 K": 12}, "doping_at_that_power_factor_per_cm3": {"300 K": 2e+19, "600 K": 5e+19, "900 K": 9e+19}, "seebeck_coefficient_at_that_power_factor_microvolt_per_K": {"300 K": -135, "600 K": -133, "900 K": -136}, "gap_of_these_bands_eV": 2.53}, "structure": {"cell": {"a": 10.308, "c": 3.419}, "sites": [["Rb", "4f", 0.1095, 0.1095, 0], ["Li", "4g", 0.2015, 0.7985, 0], ["Zn", "8i", 0.1718, 0.4271, 0], ["O", "4f", 0.3583, 0.3583, 0], ["O", "8i", 0.1545, 0.6143, 0]], "relaxed_in": "r²SCAN", "starting_structure": "a measured one from the Crystallography Open Database"}, "ground_state": {"method": "r²SCAN", "program": "dft", "energy_above_hull_meV_per_atom": 0, "magnetic_order": "none"}, "notes_on_the_results": {"notes": ["The bands have a gap of 2.53 eV, against a gap of 2.53 eV without spin–orbit coupling.", "Within 0.3 eV of their bottom, the conduction bands have minima at Γ (one valley).", "The sums count the calculated bands' states within 1.2 eV of the band edges, with BoltzTraP2's limit on the Fermi function's argument (fd._FD_XMAX) set to 60. For the second set, our script finds the mean squared velocity at each energy in bins of 0.005 meV, on up to eight randomly shifted k-meshes.", "BoltzTraP2 interpolated the bands from 190 k-points that symmetry leaves distinct, and misses further points near the edges by about 1 meV. The crystal's lattice planes lie up to 10.3 Å apart, so each k-point near a band edge was put on a line of 12 across the zone, at right angles to those planes. As a check, the sums were repeated with lines of half as many, with other random shifts. That changes the given tables of Seebeck coefficients and conductivities by 1% or less, with a coefficient's size taken as at least 86 μV/K and at most 500.", "A null Seebeck coefficient at one doping is where the Fermi level would lie over 0.5 eV beyond the gap, which wasn't calculated."]}, "run_times": {"this_property": ["r²SCAN+SOC single point with band energies, 3 runs (28 atoms, 32 k-points): from 32 s (bands at 17 k-points) to 52 s (bands at 21 k-points) on 16 vCPUs (Intel Xeon), summing to 2.0 min.", "r²SCAN+SOC single point with band energies (28 atoms, 32 k-points, bands at 138 k-points): 5.2 min on 16 vCPUs (Intel Xeon).", "BoltzTraP2, band interpolation and Boltzmann transport, 2 runs (28 atoms, 20 bands): 22 s (124 irreducible k-points) and 23 s (190 irreducible k-points) on 4 vCPUs (AMD EPYC).", "BoltzTraP2, band interpolation and search for valleys (28 atoms, 20 bands, 58 irreducible k-points): 2 s on 4 vCPUs (Intel Xeon).", "Together these used 2.0 vCPU-hours."]}}